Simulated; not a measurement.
{"formula": "BiSbTe3", "space_group": "P2/m", "property": "self-trapping of a carrier as a small polaron", "of": {"carrier": "hole"}, "method": {"name": "r²SCAN+rVV10 supercell at one k-point, searched from several distortions in PBEsol, with the carrier's self-interaction avoided by taking its energy from an orbital of the distorted, neutral cell and its forces from a run with a twentieth of it", "program": "VASP 6.6.1, with our DFT code for the permittivities", "known_error": "In 34 cases in oxides and halides, of which only three were free holes, it agreed with measurement on whether a carrier traps itself."}, "notes": ["Only a few of the crystal's bonds and sites were distorted, so a trap elsewhere isn't ruled out.", "The values leave out spin–orbit coupling.", "The remaining notes are on the crystal's structure and ground state.", "The ground state's two gaps alone don't show whether spin–orbit coupling has inverted the bands.", "Without spin–orbit coupling, the gap in r²SCAN+rVV10 of a compound of Pb, Bi or Po can be far wider than the real one, as it is in PbTe and Bi₂Te₃.", "With spin–orbit coupling a gap in r²SCAN+rVV10 is usually too narrow, unless the bands are inverted, so it needn't be nearer the real one than the gap without."], "structure": {"cell": {"a": 7.521, "b": 4.338, "c": 10.715, "beta": 103.49}, "sites": [["Bi", "2m", 0.3964, 0, 0.1946], ["Sb", "2n", 0.1015, 0.5, 0.8087], ["Te", "1a", 0, 0, 0], ["Te", "1e", 0.5, 0.5, 0], ["Te", "2m", 0.207, 0, 0.6467], ["Te", "2n", 0.2762, 0.5, 0.3593]], "relaxed_in": "r²SCAN+rVV10", "starting_structure": "an ordered model of a disordered alloy, made by putting other elements into a structure from the Materials Project or the Crystallography Open Database and relaxing it with the learned potential PET-OMat"}, "values": {"trapping_energy_eV": 0.0}, "ground_state": {"method": "r²SCAN+rVV10", "program": "our DFT code", "energy_above_hull_meV_per_atom": 0, "magnetic_order": "none"}, "notes_on_the_results": {"notes": ["The supercell has 50 atoms, and its images lie 11.5 Å apart. In that cell, at one mean-value k-point, away from Γ, VASP relaxed seven starting distortions with PBEsol, in which none bound the hole, and then the likeliest of them with r²SCAN+rVV10. In r²SCAN+rVV10, at that k-point, the undistorted cell's highest filled orbital is 73% on Te, 16% on Sb and 11% on Bi, counting only what lies within spheres about the atoms.", "No self-trapped hole was found. From the likeliest starting structure it spread too far to count as localised in both functionals, even when the forces that it exerts on the atoms were artificially increased. So the trapping energy is given as 0. A large polaron, wider than the cell, isn't ruled out.", "A starting distortion around a single atom was calculated for Te, Bi and Sb. A lower state may have been missed, since the starting structures covered three of the four sites of Te."]}, "run_times": {"this_property": ["Our DFT code, r²SCAN single point, 2 runs (10 atoms): 9 s (30 k-points) and 19 s (120 k-points) on 4 vCPUs (AMD EPYC).", "Our DFT code, r²SCAN single point with band energies (10 atoms, 72 k-points, bands at 124 k-points): 15 s on 16 vCPUs (AMD EPYC).", "Our DFT code, r²SCAN single point with band energies, 2 runs (10 atoms, 72 k-points): 15 s (bands at 11 k-points) and 20 s (bands at 33 k-points) on 4 vCPUs (AMD EPYC).", "Our DFT code, r²SCAN DFPT permittivity and Born charges with their ground state (10 atoms, 30 k-points): 2.0 min on 16 vCPUs (AMD EPYC).", "Our DFT code, r²SCAN DFPT Γ-point phonons with their ground state (10 atoms, 30 k-points): 6.3 min on 16 vCPUs (AMD EPYC)."]}}